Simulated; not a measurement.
{"formula": "HfMo3", "space_group": "Immm", "property": "Bader charges", "method": {"name": "r²SCAN, with Bader's analysis of the density", "program": "our DFT code", "known_error": "In our tests on over 100 crystals, our DFT code's and VASP's mean charges of an element differed by 0.01 e in the median, and by about 0.3 e at most, in perchlorates, where our DFT code's match a calculation with all the electrons."}, "notes": ["Sites are numbered by element in the order of the structure's list, and are given only where an element's atoms differ by 0.05 e or more.", "A Bader charge is not an oxidation state: in a salt it's usually smaller, and in an alloy it also counts how the atoms share the space.", "Our own script averages the atoms' charges, and gives any maximum of the density on a bond between two like atoms of a non-metal or metalloid to those atoms.", "Electrons between the atoms, as in an electride, count as an atom's unless the density has a maximum there.", "The values leave out spin–orbit coupling."], "values": {"mean_charges_e": {"Hf": 1.16, "Mo": -0.39}, "charges_of_unlike_sites_e": {"Mo1": -0.5, "Mo2": -0.33}, "mean_basin_volumes_Å3": {"Hf": 13.7, "Mo": 17.8}}, "structure": {"cell": {"a": 3.228, "b": 4.551, "c": 9.124}, "sites": [["Hf", "2a", 0, 0, 0], ["Mo", "2c", 0.5, 0.5, 0], ["Mo", "4j", 0.5, 0, 0.2608]], "relaxed_in": "r²SCAN", "starting_structure": "a calculated one from the Alexandria database"}, "ground_state": {"method": "r²SCAN", "program": "our DFT code", "energy_above_hull_meV_per_atom": 69, "magnetic_order": "none"}, "run_times": {"this_property": ["Our DFT code, r²SCAN single point with Bader charges (4 atoms, 3,456 k-points): 39 s on 4 vCPUs (AMD EPYC)."]}}